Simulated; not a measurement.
{"conductor": "Co (hcp)", "space_group": "P6_3/mmc (194)", "shape": "a free-standing (0001) film", "atoms_in_the_bare_cut's_repeat": "Co4", "nominal_thickness_nm_at_PBEsol's_lattice": 0.79, "series": ["The (0001) films of Co (hcp)", "Conductors' bare films of about 0.7 nm in thickness"], "about": "The ballistic conductance counts the channels that are open along the current, with the atoms at rest. It's the most that this perfect periodic structure could pass, with ideal contacts, and isn't a resistivity: a real line conducts far less once it's longer than a mean free path, and roughness can scatter its surface's states most.", "method": "Plane-wave PAW DFT in VASP, in PBEsol, r²SCAN and RPBE, at 450 eV, with the datasets Co, about 15 Å of vacuum and no dipole correction. The structure is PBEsol's, and in r²SCAN and RPBE it's scaled evenly to that method's own bulk volume, without being relaxed again. The self-consistent run, which gives the work function, has a Gaussian smearing of 0.06 eV, and k-points that span 60 Å or more. In its fixed potential we took the bands and their slopes at 1568 k-points in PBEsol, on a mesh that is 3 times as fine near the Fermi level. Our own script then continued each level linearly across its cell of that mesh, found the chemical potential at 300 K, and averaged the number of open channels over the electrons' energies. The bulk's values are calculated likewise, along the same direction. The nominal thickness is that of a layer that holds the conductor's atoms at the bulk's mean volume for an atom. The excess energy is at 0 K, over as much of the bulk crystal as its atoms make. 1 fΩ m² is 10⁻¹⁵ Ω m², and one quantum is 77.5 µS.", "structure_found_by": "It's a flat cut through the crystal. It keeps PBEsol's bulk lattice along its plane, in the shortest repeat. PBEsol relaxed all its atoms, both as cut and from a shaken start with no symmetry. The shaken one ended no lower, to within 4 meV, so PBEsol then relaxed the other. Longer repeats and other packings weren't searched, so it needn't be the lowest form, and a real film might reconstruct or break up. PBEsol's relaxation has 0.1 eV of smearing, and k-points that span 40 Å or more. With those it also tried a start with parallel moments and one with mixed signs. As in the bulk, it was relaxed with moments, and the lowest state was kept. The other methods start from its moments. Each method's final run also started from larger moments, whose state is taken, with no further relaxation, if it's over 3 meV lower. Another magnetic order may be lower still.", "tests": "Our sums gave free electrons' exact conductance within 1% in one, two and three dimensions, but they can miscount at a node or a small gap, usually upwards, unless the mesh there is very fine. Several metals' bulk conductances are within about 1% of those that a second code, our DFT code, gave by another method, and CoSi's and CuAl2's within 3%. A finer mesh moved most tested bulks' by at most about 1%. In seven films, of Cu, Ru, Mo, NiAl, MoP, CoSi and NbAs, a cutoff of 600 eV, 5 Å more vacuum, denser k-points or a finer mesh for the bands moved r²SCAN's conductance by at most 1.1%, its excess energy by 0.4% and its work function by 0.03 eV (0.7%). ", "lab_check": "The conductance hasn't been checked against measurements. The work functions missed our check, on 24 clean faces of ten elements, in films of 1.5 nm or more, against Derry, Kern and Worth's recommended values (as arXiv:1902.07811 quotes them). On average r²SCAN's were 0.28 eV (5.9%) off, PBEsol's 0.20 eV (4.2%) and RPBE's 0.41 eV (8.7%), mostly too low, where our mark was 5%. Their changes between faces were 38 to 43% off, against a mark of 35%, though about 89% had the right sign.", "doubts": ["Some of these results are doubtful; see the notes after them."], "results": {"PBEsol": {"ballistic_conductance_along": {"[11-20]": {"in_quanta_of_2e2_over_h_per_nm_of_width": 12.7, "per_area_of_the_cross_section_per_fOhm_m2": 1.24, "the_bulk's_per_fOhm_m2": 1.12, "over_the_bulk's": 1.11, "quanta_with_the_chemical_potential_shifted_by_eV": {"-0.2": 11.8, "-0.1": 11.9, "+0.1": 13.7, "+0.2": 15.0}, "percent_in_the_up_spin": 44, "conductivity_over_the_bulk's_if_all_states_had_one_lifetime": 1.31}, "[1-100]": {"in_quanta_of_2e2_over_h_per_nm_of_width": 12.3, "per_area_of_the_cross_section_per_fOhm_m2": 1.2, "the_bulk's_per_fOhm_m2": 1.09, "over_the_bulk's": 1.11, "quanta_with_the_chemical_potential_shifted_by_eV": {"-0.2": 11.5, "-0.1": 11.6, "+0.1": 13.4, "+0.2": 14.7}, "percent_in_the_up_spin": 43, "conductivity_over_the_bulk's_if_all_states_had_one_lifetime": 1.31}}, "density_of_states_at_the_chemical_potential_per_eV_and_atom_of_the_conductor": 0.897, "the_bulk's_density_of_states": 0.832, "work_function_eV": 5.07, "excess_energy_eV_per_atom": 0.408, "excess_energy_per_nominal_surface_J_m2": 2.51, "moments_in_the_atoms'_spheres_muB": {"least": 1.62, "most": 1.7, "sum": 6.64}}, "r²SCAN": {"lengths_scaled_by": 1.0093, "ballistic_conductance_along": {"[11-20]": {"in_quanta_of_2e2_over_h_per_nm_of_width": 10.7, "per_area_of_the_cross_section_per_fOhm_m2": 1.04, "the_bulk's_per_fOhm_m2": 1.06, "over_the_bulk's": 0.979, "quanta_with_the_chemical_potential_shifted_by_eV": {"-0.2": 10.8, "-0.1": 10.8, "+0.1": 10.8, "+0.2": 11.2}, "percent_in_the_up_spin": 56, "conductivity_over_the_bulk's_if_all_states_had_one_lifetime": 1.17}, "[1-100]": {"in_quanta_of_2e2_over_h_per_nm_of_width": 10.3, "per_area_of_the_cross_section_per_fOhm_m2": 1.0, "the_bulk's_per_fOhm_m2": 1.03, "over_the_bulk's": 0.974, "quanta_with_the_chemical_potential_shifted_by_eV": {"-0.2": 10.5, "-0.1": 10.5, "+0.1": 10.4, "+0.2": 10.8}, "percent_in_the_up_spin": 54, "conductivity_over_the_bulk's_if_all_states_had_one_lifetime": 1.17}}, "density_of_states_at_the_chemical_potential_per_eV_and_atom_of_the_conductor": 0.444, "the_bulk's_density_of_states": 0.786, "work_function_eV": 4.97, "excess_energy_eV_per_atom": 0.358, "excess_energy_per_nominal_surface_J_m2": 2.16, "moments_in_the_atoms'_spheres_muB": {"least": 1.82, "most": 1.89, "sum": 7.42}}, "RPBE": {"lengths_scaled_by": 1.0247, "ballistic_conductance_along": {"[11-20]": {"in_quanta_of_2e2_over_h_per_nm_of_width": 11.7, "per_area_of_the_cross_section_per_fOhm_m2": 1.12, "the_bulk's_per_fOhm_m2": 1.07, "over_the_bulk's": 1.05, "quanta_with_the_chemical_potential_shifted_by_eV": {"-0.2": 11.4, "-0.1": 11.6, "+0.1": 12.6, "+0.2": 14.2}, "percent_in_the_up_spin": 48, "conductivity_over_the_bulk's_if_all_states_had_one_lifetime": 1.27}, "[1-100]": {"in_quanta_of_2e2_over_h_per_nm_of_width": 11.3, "per_area_of_the_cross_section_per_fOhm_m2": 1.08, "the_bulk's_per_fOhm_m2": 1.04, "over_the_bulk's": 1.04, "quanta_with_the_chemical_potential_shifted_by_eV": {"-0.2": 11.1, "-0.1": 11.2, "+0.1": 12.2, "+0.2": 13.9}, "percent_in_the_up_spin": 47, "conductivity_over_the_bulk's_if_all_states_had_one_lifetime": 1.27}}, "density_of_states_at_the_chemical_potential_per_eV_and_atom_of_the_conductor": 0.656, "the_bulk's_density_of_states": 0.903, "work_function_eV": 4.72, "excess_energy_eV_per_atom": 0.315, "excess_energy_per_nominal_surface_J_m2": 1.84, "moments_in_the_atoms'_spheres_muB": {"least": 1.71, "most": 1.76, "sum": 6.94}}}, "agreement_on_the_conductance_per_area": {"[11-20]": {"range_across_methods_as_percent_of_their_mean": 18, "it_is": "within 3% of the bulk's in at least one method"}, "[1-100]": {"range_across_methods_as_percent_of_their_mean": 18, "it_is": "within 3% of the bulk's in at least one method"}}, "inside_the_film": {"about": "In PBEsol. The shares of the conductance along [11-20] weigh each state by its projections on the atoms' spheres, which favour d orbitals.", "layers": 4, "spacings_of_the_top_layers_in_the_bulk_and_here_A": [[1.981, 1.917], [1.981, 2.041], [1.981, 1.917]], "percent_of_the_conductance_by_layer_from_the_top": [["Co", 26.6], ["Co", 23.4], ["Co", 23.4], ["Co", 26.6]]}, "structure_in_PBEsol": {"repeat_A": [[2.454, 0.0, 0.0], [1.227, 2.1252, 0.0]], "currents'_directions": {"[11-20]": [1.0, 0.0, 0.0], "[1-100]": [0.0, -1.0, 0.0]}, "atoms_A": [["Co", 2.454, 1.417, 7.512], ["Co", 1.227, 0.708, 9.429], ["Co", 2.454, 1.417, 11.471], ["Co", 1.227, 0.708, 13.388]], "their_moments_muB": [1.71, 1.62, 1.62, 1.71]}, "notes_on_the_results": {"doubts": ["A start with moments didn't settle or gave no result, so a lower magnetic state may be missed."]}, "run_times": ["PBEsol relaxation of a bulk crystal, in VASP, 2 runs (2 atoms): 19 to 57 s each on 16 vCPUs (AMD EPYC).", "PBEsol bands of a bulk crystal, in VASP (2 atoms): 169 s on 16 vCPUs (AMD EPYC).", "r²SCAN relaxation of a bulk crystal, in VASP, 2 runs (2 atoms): 47 to 175 s each on 16 vCPUs (AMD EPYC).", "r²SCAN bands of a bulk crystal, in VASP (2 atoms): 511 s on 16 vCPUs (AMD EPYC).", "RPBE relaxation of a bulk crystal, in VASP, 2 runs (2 atoms): 31 to 58 s each on 16 vCPUs (AMD EPYC).", "RPBE bands of a bulk crystal, in VASP (2 atoms): 154 s on 16 vCPUs (AMD EPYC).", "PBEsol relaxation of a film, in VASP, 3 runs (4 atoms): 60 to 150 s each on 16 vCPUs (AMD EPYC, Intel Xeon).", "PBEsol single point of a film, in VASP, 2 runs (4 atoms): 35 to 71 s each on 16 vCPUs (AMD EPYC, Intel Xeon).", "single point or bands in VASP, with no result, 2 runs: 1,305 to 1,353 s each on 16 vCPUs (AMD EPYC, Intel Xeon).", "PBEsol bands of a film, in VASP (4 atoms): 594 s on 16 vCPUs (Intel Xeon).", "PBEsol single point of a bulk crystal, in VASP (2 atoms): 36 s on 16 vCPUs (AMD EPYC).", "r²SCAN bands of a film, in VASP (4 atoms): 1,526 s on 16 vCPUs (AMD EPYC).", "r²SCAN single point of a film, in VASP (4 atoms): 387 s on 16 vCPUs (AMD EPYC).", "r²SCAN single point of a bulk crystal, in VASP (2 atoms): 75 s on 16 vCPUs (AMD EPYC).", "RPBE bands of a film, in VASP (4 atoms): 569 s on 16 vCPUs (AMD EPYC).", "RPBE single point of a film, in VASP (4 atoms): 122 s on 16 vCPUs (AMD EPYC).", "RPBE single point of a bulk crystal, in VASP (2 atoms): 36 s on 16 vCPUs (AMD EPYC)."]}